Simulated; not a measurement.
{"formula": "Pb2NdAl3O8", "space_group": "Pn-3m", "property": "elastic stiffness", "method": {"name": "r²SCAN, from the stresses under strains of about 1% with the atoms relaxed, at 0 K", "program": "our DFT code", "known_error": "In our tests of r²SCAN on semiconductors and insulators without moments, the bulk modulus was typically 6% from the measured one (167 crystals), and the shear modulus 4%, mostly too high (57)."}, "notes": ["The constants are the independent ones, in Voigt's notation.", "The first three moduli are a polycrystal's, as Hill's means of Reuss's and Voigt's bounds, and they give the sound speeds and the Debye temperature. The hydrostatic bulk modulus is a single crystal's, in the limit of zero pressure. The minimum conductivity is Cahill's estimate of what vibrations alone would carry in the same solid fully disordered, at high temperature, and isn't the crystal's.", "An elastically stable crystal can still have unstable vibrations.", "With 4f held in the core, any softening from those electrons' order or their response to a strain is left out. In our tests on 19 such crystals of trivalent lanthanides, eight of them elements, the bulk modulus was typically 4% from the measured one.", "The values leave out spin–orbit coupling.", "The remaining notes are on the crystal's structure and ground state.", "Nd is calculated as trivalent, with its 4f electrons held in the core, so their moment and levels are left out. Its PAW file is pslibrary's, regenerated with an added f projector that was set by agreement with VASP.", "The gap in r²SCAN is usually too narrow, but the 4f levels that are left out, above all Pr's and Tb's, can really lie inside a wide gap, and make the real one narrower still.", "With spin–orbit coupling a gap in r²SCAN is usually too narrow, so it needn't be nearer the real one than the gap without.", "The ground state's values with spin–orbit coupling are our DFT code's without it, plus the changes that VASP finds in r²SCAN, since our DFT code can't add it with our PAW files that hold 4f electrons in the core."], "caution": "The crystal's structure or ground state is in some doubt; see the notes after the results.", "values": {"bulk_modulus_GPa": 107, "shear_modulus_GPa": 49.5, "young_modulus_GPa": 129, "poisson_ratio": 0.3, "elastically_stable": true, "elastic_constants_GPa": {"C11": 150, "C12": 85.5, "C44": 66.1}, "density_g_per_cm3": 5.86, "hydrostatic_bulk_modulus_GPa": 107, "bulk_modulus_bounds_GPa": [107, 107], "shear_modulus_bounds_GPa": [46.5, 52.5], "universal_anisotropy_index": 0.65, "bulk_over_shear_modulus": 2.16, "young_moduli_along_x_y_z_GPa": [87.7, 87.7, 87.7], "linear_compressibilities_along_x_y_z_per_TPa": [3.12, 3.12, 3.12], "longitudinal_sound_speed_km_per_s": 5.43, "transverse_sound_speed_km_per_s": 2.91, "mean_sound_speed_km_per_s": 3.25, "debye_temperature_K": 387, "minimum_lattice_thermal_conductivity_W_per_m_K": 1.0}, "structure": {"origin_choice": 2, "cell": {"a": 9.546}, "sites": [["Pb", "8e", 0.3827, 0.3827, 0.3827], ["Nd", "4b", 0, 0, 0], ["Al", "12f", 0.5, 0.25, 0.75], ["O", "8e", 0.1418, 0.1418, 0.1418], ["O", "24k", 0.0938, 0.0938, 0.7635]], "relaxed_in": "r²SCAN", "starting_structure": "a measured one from the Crystallography Open Database"}, "ground_state": {"method": "r²SCAN", "program": "our DFT code", "energy_above_hull_meV_per_atom": 16, "magnetic_order_without_4f_moments": "none"}, "notes_on_the_results": {"notes": ["The remaining notes are on the crystal's structure and ground state.", "The ground state's band edges weren't searched for again with spin–orbit coupling, so its gap with that may be too wide."]}, "run_times": {"this_property": ["Our DFT code, r²SCAN relaxation in a fixed cell for the elastic constants, 3 runs (56 atoms, 3×3×3 k-mesh): from 19 s (4 steps) to 40 s (5 steps) on 16 vCPUs (AMD EPYC), summing to 91 s."]}}